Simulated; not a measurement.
{"formula": "K2CuVS4", "space_group": "Fddd", "property": "orbital make-up of the electronic states", "method": {"name": "r²SCAN+rVV10, with Löwdin's projections of the states", "program": "our DFT code", "known_error": "In our tests on 61 crystals, our DFT code and VASP agreed within 0.05 eV on a centre and 1 point on a share nine times in ten, but another choice of orbitals often changes a share by 10 to 60% of itself, and typically moves a centre by 0.1 eV, or by 0.3 for an early metal's d and 0.7 for a metal's p."}, "notes": ["Our DFT code projects the states on free atoms' orbitals, made orthogonal by Löwdin's method, and our own script averages over energy, so counts and shares are approximate.", "A shell's centre is the mean energy of the middle 80% of its filled states, over all its element's atoms, and its marks are the means around their 10% and 90% points. Its count includes its share of the bonds, so a formally empty shell has one too.", "Energies are from the valence-band top, and states are counted down to −12 eV, or −17 for K 3p, V 3d and S 3p. A shell may have gaps between its marks, so its centre is a mean and needn't be a level. Weight in a distant band can pull a mark far out, and the centre too.", "The shares of the highest filled and the lowest empty state are means over any states that are degenerate with them. Those within 0.3 eV can differ, since a flatter band nearby can outweigh that state.", "The rest of the states lies in shells that aren't named, such as most elements' outer s, or in no orbital, as between the atoms. Most metals' empty p shells aren't projected on, so their neighbours' counts and shares take in part of that weight.", "The remaining notes are on the crystal's structure and ground state.", "r²SCAN+rVV10 puts Cu's and Ag's filled d levels too high, so such a compound's gap is typically 0.6 to 1.1 eV too narrow, and can close."], "structure": {"origin_choice": 2, "cell": {"a": 5.378, "b": 12.738, "c": 22.366}, "sites": [["K", "16g", 0.125, 0.125, 0.4454], ["Cu", "8a", 0.125, 0.125, 0.125], ["V", "8b", 0.125, 0.125, 0.625], ["S", "32h", 0.1068, 0.2762, 0.9306]], "relaxed_in": "r²SCAN+rVV10", "starting_structure": "a calculated one from the Materials Project"}, "values": {"filled_shells": {"K 3p": {"electrons_per_atom": 6.0, "centre_eV": -13.43, "lower_mark_eV": -13.6, "upper_mark_eV": -13.1}, "Cu 3d": {"electrons_per_atom": 9.6, "centre_eV": -2.21, "lower_mark_eV": -3.6, "upper_mark_eV": -0.5}, "V 3d": {"electrons_per_atom": 3.8, "centre_eV": -2.73, "lower_mark_eV": null, "upper_mark_eV": -1.2}, "S 3p": {"electrons_per_atom": 4.8, "centre_eV": -2.58, "lower_mark_eV": -4.1, "upper_mark_eV": -0.5}}, "shares_within_0.3_eV_of_the_valence_band_top_percent": {"S 3p": 67, "Cu 3d": 29, "V 3d": 1, "the rest": 3}, "shares_within_0.3_eV_of_the_conduction_band_bottom_percent": {"V 3d": 67, "S 3p": 23, "Cu 3d": 3, "the rest": 6}, "shares_of_the_highest_filled_state_percent": {"S 3p": 70, "Cu 3d": 28, "the rest": 2}, "shares_of_the_lowest_empty_state_percent": {"V 3d": 70, "S 3p": 21, "Cu 3d": 1, "the rest": 8}}, "ground_state": {"method": "r²SCAN+rVV10", "program": "our DFT code", "energy_above_hull_meV_per_atom": 0, "magnetic_order": "none"}, "notes_on_the_results": {"notes": ["Part of V 3d lies far down, among the s bands, which pull its lower mark down to −6.2 eV, so that isn't given as a value.", "The highest energy at which K 3p holds most of the states is −13.31 eV, and the next band begins 0.10 eV above that."]}, "run_times": {"this_property": ["Our DFT code, r²SCAN+rVV10 single point with density of states (16 atoms, 5×5×5 k-mesh, 12×12×12 k-mesh for the density of states): 51 s on 16 vCPUs (AMD EPYC)."]}}